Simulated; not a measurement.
{"formula": "CdGeAsP", "space_group": "Cc", "property": "phonon spectrum", "method": {"name": "harmonic phonons by finite displacements in r²SCAN", "program": "The DFT code for the forces and phonopy 4.13 for the dynamical matrices, with our own scripts for the force constants, their interpolation and the sums", "known_error": "In our tests of r²SCAN on insulators without moments, the highest optical frequency at Γ, without any longitudinal shift, was typically 1.3% from the measured one (91 crystals) and the entropy at 298 K 1.2% (62), with nine in ten within about 6 and 4%, but one soft polar mode was 30% too low. Those tests had phonopy's usual interpolation, and not this one, which hasn't been tested against measurement. It's least sure for the softest sound waves, which it can make too stiff or too soft, and so for the displacements, above all in layers, chains or molecules."}, "notes": ["The force constants are from frozen waves at 6 distinct wavevectors, on a superlattice that is at least 11 Å across.", "The LO–TO splitting is from Born charges and ε∞ found by perturbation theory with r²SCAN.", "The optical frequencies at Γ are without the shift of the longitudinal modes.", "The sums over the modes are given whether or not the crystal survives to each temperature, and leave out anharmonicity and thermal expansion.", "An instability between the calculated wavevectors could be missed, as could a weak one to a uniform strain.", "The Debye temperature is that of a Debye spectrum with the same mean frequency, and can lie far from the usual one, which rests on the sound waves.", "Wavevectors q are in the reciprocal axes of the conventional cell. After ≡ comes the shortest equivalent one."], "structure": {"cell": {"a": 8.302, "b": 8.304, "c": 6.871, "beta": 126.49}, "sites": [["Cd", "4a", 0, 0.1343, 0], ["Ge", "4a", 0.0128, 0.3795, 0.5005], ["As", "4a", 0.1481, 0.1378, 0.7493], ["P", "4a", 0.1182, 0.3931, 0.2513]], "relaxed_in": "r²SCAN", "starting_structure": "a calculated one from the Open Quantum Materials Database"}, "values": {"has_imaginary_modes": false, "highest_frequency_cm-1": 379, "optical_frequencies_at_gamma_cm-1": [55, 55, 79, 80, 106, 107, 162, 163, 192, 196, 209, 224, 235, 255, 265, 286, 288, 326, 347, 352, 367], "highest_longitudinal_frequency_at_gamma_cm-1": 379, "frequencies_at_zone_boundary_cm-1": {"q = (1, 0, 0) ≡ (0, 1, 0)": [46, 51, 53, 56, 62, 66, 90, 102, 139, 146, 174, 187, 192, 192, 236, 244, 259, 266, 286, 287, 332, 348, 356, 366], "q = (0, 0, 1/2)": [47, 47, 59, 59, 66, 66, 83, 83, 134, 134, 176, 176, 196, 196, 243, 243, 262, 262, 291, 291, 342, 342, 364, 364], "q = (1, 0, 1/2)": [48, 48, 54, 54, 65, 65, 95, 95, 144, 144, 181, 181, 194, 194, 236, 236, 260, 260, 291, 291, 339, 339, 362, 362], "q = (1/2, 1/2, 1/2)": [50, 53, 62, 71, 74, 87, 94, 100, 132, 137, 163, 170, 185, 193, 230, 240, 258, 264, 286, 288, 341, 345, 361, 369], "q = (1/2, 1/2, 0)": [51, 55, 62, 69, 73, 85, 98, 104, 121, 136, 158, 172, 187, 204, 231, 240, 256, 263, 287, 291, 332, 351, 358, 368]}, "dispersion_cm-1": {"(ζ, 0, 0)": {"ζ = 0": [0, 0, 0, 55, 55, 79, 80, 106, 108, 162, 165, 192, 196, 209, 225, 235, 255, 268, 288, 294, 334, 347, 352, 368], "ζ = 1/4*": [28, 29, 54, 58, 59, 77, 80, 104, 104, 161, 165, 187, 194, 204, 230, 237, 256, 266, 289, 292, 334, 348, 352, 368], "ζ = 1/2*": [44, 45, 55, 62, 72, 77, 97, 101, 111, 154, 162, 178, 192, 200, 235, 240, 260, 261, 289, 290, 334, 349, 355, 368], "ζ = 3/4*": [46, 51, 57, 61, 67, 70, 87, 101, 138, 149, 165, 182, 192, 195, 234, 245, 258, 265, 286, 288, 333, 348, 356, 367], "ζ = 1": [46, 51, 53, 56, 62, 66, 90, 102, 139, 146, 174, 187, 192, 192, 236, 244, 259, 266, 286, 287, 332, 348, 356, 366]}, "(0, ζ, 0)": {"ζ = 0": [0, 0, 0, 55, 55, 79, 80, 106, 107, 163, 165, 193, 196, 209, 224, 235, 257, 265, 286, 292, 326, 351, 361, 367], "ζ = 1/4*": [22, 28, 46, 54, 60, 78, 82, 103, 108, 159, 164, 192, 193, 207, 225, 236, 257, 265, 286, 291, 327, 351, 361, 368], "ζ = 1/2*": [40, 49, 52, 59, 77, 82, 87, 96, 109, 154, 164, 188, 190, 202, 227, 240, 258, 265, 286, 288, 329, 350, 360, 368], "ζ = 3/4*": [48, 52, 55, 59, 67, 72, 86, 106, 122, 152, 170, 186, 190, 197, 232, 243, 259, 266, 286, 287, 331, 349, 358, 367], "ζ = 1": [46, 51, 53, 56, 62, 66, 90, 102, 139, 146, 174, 187, 192, 192, 236, 244, 259, 266, 286, 287, 332, 348, 356, 366]}, "(0, 0, ζ)": {"ζ = 0": [0, 0, 0, 55, 55, 79, 80, 106, 107, 162, 163, 192, 199, 209, 224, 235, 255, 267, 288, 295, 326, 347, 352, 373], "ζ = 1/8*": [20, 20, 32, 54, 55, 77, 80, 102, 104, 165, 166, 191, 199, 202, 226, 238, 256, 266, 288, 295, 327, 347, 353, 373], "ζ = 1/4*": [37, 37, 52, 54, 60, 73, 81, 94, 98, 169, 171, 182, 195, 198, 231, 243, 257, 265, 288, 294, 332, 346, 356, 371], "ζ = 3/8*": [46, 46, 56, 56, 65, 69, 85, 87, 109, 158, 175, 176, 195, 196, 238, 245, 259, 264, 289, 292, 337, 344, 360, 368], "ζ = 1/2": [47, 47, 59, 59, 66, 66, 83, 83, 134, 134, 176, 176, 196, 196, 243, 243, 262, 262, 291, 291, 342, 342, 364, 364]}}, "density_of_states": {"bin_width_cm-1": 20, "percent_of_modes": [0, 1, 13, 10, 8, 4, 2, 5, 7, 9, 1, 5, 7, 4, 8, 0, 4, 7, 5]}, "mean_frequency_cm-1": 189, "mean_frequency_by_element_cm-1": {"Cd": 100, "Ge": 188, "As": 175, "P": 292}, "debye_temperature_of_the_mean_frequency_K": 362, "widest_gap_cm-1": 29, "branch_groups": [{"branches": 14, "range_cm-1": [0, 209], "kinetic_energy_percent": {"Cd": 41, "As": 28, "Ge": 25}}, {"branches": 2, "range_cm-1": [224, 245], "kinetic_energy_percent": {"As": 53, "Ge": 33}}, {"branches": 2, "range_cm-1": [255, 268], "kinetic_energy_percent": {"As": 48, "Ge": 47}}, {"branches": 2, "range_cm-1": [286, 297], "kinetic_energy_percent": {"P": 84}}, {"branches": 4, "range_cm-1": [326, 379], "kinetic_energy_percent": {"P": 79, "Ge": 20}}], "zero_point_energy_meV_per_atom": 35.1, "vibrational_free_energy_meV_per_atom": {"50 K": 34, "100 K": 30, "200 K": 11, "298 K": -19, "600 K": -152, "1000 K": -388}, "vibrational_entropy_J_per_K_mol_atoms": {"50 K": 4.7, "100 K": 12.2, "200 K": 24.6, "298 K": 33.3, "600 K": 50.0, "1000 K": 62.5}, "isochoric_heat_capacity_J_per_K_mol_atoms": {"50 K": 7.6, "100 K": 14.4, "200 K": 20.8, "298 K": 22.9, "600 K": 24.4, "1000 K": 24.7}, "isochoric_specific_heat_at_298_K_J_per_g_K": 0.315, "mean_on_site_force_constant_N_per_m": {"Cd": 92, "Ge": 189, "As": 159, "P": 170}, "rms_displacement_along_one_axis_at_298_K_Å": {"Cd": 0.119, "Ge": 0.09, "As": 0.096, "P": 0.094}, "rms_displacement_along_one_axis_at_0_K_Å": {"Cd": 0.045, "Ge": 0.041, "As": 0.042, "P": 0.049}, "rms_displacement_by_axis_at_298_K_Å": {"Cd": {"a": 0.116, "b": 0.117, "c": 0.123}, "Ge": {"a": 0.091, "b": 0.091, "c": 0.088}, "As": {"a": 0.093, "b": 0.093, "c": 0.104}, "P": {"a": 0.093, "b": 0.093, "c": 0.09}}}, "ground_state": {"method": "r²SCAN", "program": "dft", "energy_above_hull_meV_per_atom": 3, "magnetic_order": "none"}, "notes_on_the_results": {"notes": ["For the interpolation, each force constant, apart from the dipoles' part, which is summed by Ewald's method, is shared among its pair's periodic images, with weights that fall as the seventh power of their distance, and the shares are then adjusted to meet Born and Huang's conditions of rotational invariance and zero stress. That leaves the modes at the superlattice's own wavevectors as they were calculated.", "The zone's boundary is listed only where a wave doubles the cell. The softest mode there has 68% of its kinetic energy on Cd and 27% on As. Cd moves furthest.", "The dispersion's lines are in the reciprocal axes of the conventional cell, and run from Γ up to the wave that doubles the primitive cell. A point with * is interpolated, which is least sure for the lowest branches, and can make a real mode imaginary, or an imaginary one real. At ζ = 0 the longitudinal modes have their shift for that direction.", "The remaining notes are on the crystal's structure and ground state.", "At its size, the gap in r²SCAN is typically 20 to 40% too narrow, by our tests, and can be under half the real one."]}, "run_times": {"this_property": ["r²SCAN single point (8 atoms, 288 k-points): 57 s on 4 vCPUs (AMD EPYC).", "r²SCAN single point, 110 runs: from 10 s (8 atoms, 288 k-points) to 42 s (16 atoms, 144 k-points) on 16 vCPUs (AMD EPYC), summing to 48 min.", "r²SCAN DFPT permittivity and Born charges with their ground state (8 atoms, 200 k-points, further k-points of its own for the field's response): 3.7 min on 16 vCPUs (AMD EPYC).", "phonopy, phonon spectrum and thermal properties from given force constants (8 atoms): 2 s on 4 vCPUs (AMD EPYC).", "phonopy, phonon spectrum and thermal properties from given force constants (8 atoms): 11 s on 1 vCPU (Intel Xeon).", "phonopy, phonon density of states from given force constants (8 atoms): 4 s on 1 vCPU (Intel Xeon).", "phonopy, phonon dispersion from given force constants (8 atoms): 1 s on 1 vCPU (Intel Xeon).", "Together these used 14 vCPU-hours."]}}